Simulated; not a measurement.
{"step": "SiCl2F* → SiCl2* + F*", "face": "NiSi₂(111)", "about": "Part of a network of reactions for the thermal atomic layer deposition of NiSi2 on itself. The slab was cut from the crystal at rev-vdW-DF2's lattice (a = 5.437 Å), and is 10.9 Å thick, with its lowest 50% of atoms held and Si outermost. In rev-vdW-DF2 it had the lowest surface energy of 18 endings of 9 low-index faces that aren't polar, each in its smallest cell, at chemical potentials midway between those of the film's equilibria with its two neighbouring solids. In rev-vdW-DF2's tests of this slab with Cl, CO and an adatom, a finer k-mesh than the energies' moved an energy of adsorption by up to 0.02 eV (2.5%), a wider cell (where the site was the same) by 0.009 eV (1.1%), and more held layers by 0.01 eV (1.2%), where the percentages are of those energies' mean size.", "method": "Plane-wave PAW DFT in our DFT code. rev-vdW-DF2 made the structures and vibrations, from starts that learned potentials proposed, and r²SCAN+rVV10, optB88-vdW and RPBE are single points on those structures. optB88-vdW is close kin to rev-vdW-DF2, so their agreement shows little, and RPBE has no dispersion, so it binds large fragments too weakly. A star marks what is adsorbed. Each fragment is alone in its cell on a clean face, where a film that grows is crowded and rough. Energies are electronic, with no zero-point energy unless they say so. The slab is Ni36Si72, with its lowest 54 atoms held, in a cell of 1.15 nm² by 27.5 Å, with a dipole correction. Its k-mesh is 2×2 shifted for structures and 3×3 shifted for energies, which are extrapolated from a Gaussian smearing of 0.2 eV. Each energy had a search for lower electronic states. rev-vdW-DF2's also tested for a magnet, and the other methods have spin only where it found one. Wavenumbers are with the slab held still, so by the reduced mass the stretch of a bond to one of its atoms is too low, by up to about half where that atom is much the lighter. Reactants and products are each at their lowest found, and apart, from runs that aren't among those timed here. Atoms count as bonded within 1.22 times the sum of their covalent radii plus 0.1 Å, and hollows of different stacking aren't told apart.", "search": "The learned potential PET-MAD began 18 scans and 40 guesses with the bonds half made, and refined the lowest, which it also tried at 24 other places. Another learned potential climbed from 32 copies of the lowest tops. DFT tried 1 of the lowest paths, and a lower one may exist. Moves between sites and conformers are taken to be faster than the step. One calculator jumped between all these structures, which is the likely cause of any warning on its trajectory's energy.", "known_errors": ["Against 15 barriers of small molecules on Ru, Rh, Ir and NiAl, derived from measurements (three are those of functionals that match molecular beams, one of them RPBE), the mean absolute error was 0.41 eV (46% of the mean size) in rev-vdW-DF2, 0.50 (55%) in r²SCAN+rVV10, 0.35 (39%) in optB88-vdW and 0.16 (18%) in RPBE. On average rev-vdW-DF2 put the 7 from the gas 0.56 eV (77%) too low, the 5 splittings on the surface 0.29 eV (31%) too low and the 3 recombinations 0.28 eV (22%) too high. In rev-vdW-DF2, 29 differences between them of over 0.2 eV (0.87 on average) were 58% off, and 86% had the right sign. So rev-vdW-DF2 missed our pass mark (0.2 eV and 25%, with differences under 50% off and 85% right in sign). RPBE met it. Trends between faces are barely tested. No measured case had a halogen, a precursor or a large ligand, or was on Mo or a silicide.", "A random 162 steps were searched again on PET-MAD alone, about three times as hard and from another seed. In rev-vdW-DF2 its top was over 0.1 eV lower (about 14% of a typical barrier) in 24, and that much higher in 11. Only 10 of the lower ones were converged saddles that lead to the products, and those were at most 0.5 eV lower.", "As a test of the program alone, VASP made r²SCAN+rVV10 single points on the same structures for 1099 steps of smaller fragments without spin. Its barriers differed from our DFT code's by a mean 0.004 eV (0.6% of their mean size), and by at most 0.03."], "outcome": "The top is a saddle that was converged on DFT's forces, with a negative curvature along its mode. DFT relaxations from its two sides gave the structures before and after it. Those could stop at 0.05 eV/Å, so either may be a shelf and no true minimum.", "top_above_the_reactants_eV": {"rev-vdW-DF2": 1.06, "r²SCAN+rVV10": 1.18, "optB88-vdW": 1.14, "RPBE": 1.22, "range": "0.16 eV, 14% of their mean size (0.12 eV without RPBE)"}, "reaction_energy_eV": {"rev-vdW-DF2": 0.18, "r²SCAN+rVV10": 0.28, "optB88-vdW": 0.19, "RPBE": 0.14, "range": "0.14 eV, 71% of their mean size (0.10 eV without RPBE)", "signs": "agree"}, "rates": {"about": "By transition-state theory, at kT/h over the highest in free energy of the top and the two sides, with no tunnelling, diffusion or count of equivalent paths. Where two fragments meet, a constant is per site, and is to be multiplied by both coverages. The adsorbate's atoms vibrate harmonically on a rigid slab, with imaginary modes and those under 50 cm⁻¹ raised to that, which understates the entropy of what is loosely bound.", "°C": [200, 300, 400], "forward": {"rev-vdW-DF2_zero_point_change_to_the_top_eV": -0.04, "rev-vdW-DF2_prefactor_over_the_top_at_300_°C_per_s": "2.6e+12", "log10_rate_constant_per_s": {"rev-vdW-DF2": [1.5, 3.5, 4.8], "r²SCAN+rVV10": [0.2, 2.4, 3.9], "optB88-vdW": [0.7, 2.7, 4.2], "RPBE": [-0.2, 2.0, 3.6], "range": [1.7, 1.5, 1.2], "range_without_RPBE": [1.3, 1.1, 0.9]}}, "backward": {"rev-vdW-DF2_zero_point_change_to_the_top_eV": -0.01, "rev-vdW-DF2_prefactor_over_the_top_at_300_°C_per_s": "1.9e+12", "log10_rate_constant_per_s": {"rev-vdW-DF2": [3.0, 4.6, 5.8], "r²SCAN+rVV10": [2.8, 4.5, 5.6], "optB88-vdW": [2.3, 4.1, 5.3], "RPBE": [0.9, 2.9, 4.3], "range": [2.1, 1.7, 1.5], "range_without_RPBE": [0.7, 0.5, 0.5]}}}, "in_rev-vdW-DF2": {"apart": {"SiCl2F*": "Si to 1 Si", "SiCl2*": "Si to 2 Si", "F*": "F to 1 Si"}, "along_the_path": {"before": {"eV_against_the_top_on_the_structures_mesh": -0.51, "parting_F1–Si2_Å": 1.62, "bonded": "Si to 1 Ni and 1 Si"}, "top": {"eV_against_the_top_on_the_structures_mesh": 0.0, "parting_F1–Si2_Å": 1.85, "bonded": "F to 1 Si; Si to 1 Ni and 2 Si"}, "after": {"eV_against_the_top_on_the_structures_mesh": -0.56, "parting_F1–Si2_Å": 3.25, "bonded": "F to 1 Si; Si to 1 Ni and 1 Si"}}, "at_the_top": {"bonds_to_the_slab_Å": {"F1–Si(s)": [1.95], "Si2–Si(s)": [2.41, 2.87], "Si2–Ni(s)": [2.43]}, "own_bonds_Å": {"F1–Si2": 1.85, "Si2–Cl3": 2.1, "Si2–Cl4": 2.07}, "bader_charge_e": -0.45, "bader_charges_e": {"F1": -0.89, "Si2": 1.88, "Cl3": -0.71, "Cl4": -0.72}, "work_function_eV": {"clean": 4.74, "with_it": 5.04}, "d_band_centre_of_the_bonded_atoms_when_clean_eV": -2.67, "largest_move_of_a_slab_atom_Å": 0.11, "wavenumbers_cm-1": "90i 49 54 92 108 128 172 227 291 419 460 527", "structure_Å": "F1 0.00 0.00 1.84; Si2 0.92 1.59 1.68; Cl3 -0.57 2.55 2.81; Cl4 2.47 1.24 3.01; Si(s) -0.61 -0.15 0.00; Ni(s) 1.29 1.01 -0.65; Si(s) 1.34 3.33 0.07"}}, "run_times": ["a search for a fragment's poses with the learned potential PET-MAD (112 atoms): 587 s on 16 vCPUs (AMD EPYC).", "a search for a step's saddles with the learned potential PET-MAD (112 atoms): 1,904 s on 16 vCPUs (AMD EPYC).", "rev-vdW-DF2 search for a saddle and its ends in our DFT code, with the learned potential PET-MAD choosing the steps (112 atoms): 553 s on 16 vCPUs (AMD EPYC).", "rev-vdW-DF2 relaxation of a slab in our DFT code (108 atoms): 33 s on 16 vCPUs (AMD EPYC).", "rev-vdW-DF2 single point on a slab in our DFT code, with a search for lower electronic states, 3 runs (108 to 112 atoms): 26 to 543 s each on 16 vCPUs (AMD EPYC, Intel Xeon).", "r²SCAN+rVV10 single point on a slab in our DFT code, with a search for lower electronic states, 2 runs (108 to 112 atoms): 128 to 191 s each on 16 vCPUs (AMD EPYC).", "optB88-vdW single point on a slab in our DFT code, with a search for lower electronic states, 2 runs (108 to 112 atoms): 45 to 47 s each on 16 vCPUs (AMD EPYC).", "RPBE single point on a slab in our DFT code, with a search for lower electronic states, 2 runs (108 to 112 atoms): 45 to 71 s each on 16 vCPUs (AMD EPYC, Intel Xeon).", "searches for saddles and their ends with a learned potential, and not DFT (112 atoms): 23 s on one shared H100.", "rev-vdW-DF2 force constants of an adsorbate by finite differences in our DFT code (112 atoms): 991 s on 16 vCPUs (Intel Xeon)."]}